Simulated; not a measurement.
{"formula": "CeNiIn4", "space_group": "Cmcm", "property": "electric field gradients and quadrupole couplings", "method": {"name": "r²SCAN", "program": "our DFT code", "known_error": "In our tests on 74 crystals, none a known magnet or with a U, 83 quadrupole couplings lay typically 10% from the measured ones, but small ones can be far off, and in four salts with nearly degenerate d orbitals Fe's Mössbauer splittings were mostly 1.6 to 3 times too large."}, "notes": ["The gradients are for atoms at rest. Vzz is the tensor's principal value of largest size. A coupling is the size of eQVzz/h, for the isotope's tabulated quadrupole moment Q (Stone, IAEA, INDC(NDS)-0833, 2021). A site's number counts its element's sites in the structure's order.", "Spin–orbit coupling is left out, which can move the gradients at and beside Ce and In. In our tests it moved some heavy elements' by next to nothing, and Bi's in Bi₂Se₃ by over half.", "The gradient at Ni is less sure than the known error says. In our repeats of gradients over 0.3 × 10²¹ V/m² that passed our other checks, our DFT code's and VASP's sizes differed by over a quarter at 17 of 48 sites of Ni and 12 of 44 of Ir, against 4% of all others.", "The gradients are those of the magnetic state, whose order, uneven filling of the orbitals or slight distortion can give a site a gradient or an asymmetry that the structure's symmetry forbids. Where it makes a site's atoms differ, the largest is given. An NQR line leaves out the hyperfine field of that order, which would split it.", "The remaining notes are on the crystal's structure and ground state.", "r²SCAN leaves the 4f electron of trivalent Ce at the Fermi level, which can make an insulator a metal. A partly filled 4f shell has several states in r²SCAN, and a calculation can end in one that is up to 0.1 eV per atom above the lowest.", "r²SCAN can give a metal moments that are too large, or that the real one lacks, and can choose the wrong order."], "caution": "Some of these results are doubtful; see the notes after them.", "structure": {"cell": {"a": 4.469, "b": 16.917, "c": 7.18}, "sites": [["Ce", "4c", 0, 0.3842, 0.25], ["Ni", "4c", 0, 0.7253, 0.25], ["In", "4a", 0, 0, 0], ["In", "4c", 0, 0.5761, 0.25], ["In", "8f", 0, 0.1894, 0.0473]], "relaxed_in": "r²SCAN", "starting_structure": "a calculated one from the Materials Project"}, "values": {"sites": {"Ce": {"Vzz_1e21_V_per_m2": null}, "Ni": {"Vzz_1e21_V_per_m2": -0.82, "asymmetry": 0.26, "isotope": "61Ni", "quadrupole_coupling_size_MHz": 3.23, "highest_NQR_line_MHz": 1.63}, "In1": {"Vzz_1e21_V_per_m2": 8.8, "asymmetry": 0.78, "Vzz_axis": "at 46° to its shortest bond (to In)", "isotope": "115In", "quadrupole_coupling_size_MHz": 164, "highest_NQR_line_MHz": 26.0}, "In2": {"Vzz_1e21_V_per_m2": -16.1, "asymmetry": 0.39, "Vzz_axis": "along b (towards a neighbouring Ni)", "isotope": "115In", "quadrupole_coupling_size_MHz": 300, "highest_NQR_line_MHz": 49.5}, "In3": {"Vzz_1e21_V_per_m2": 9.44, "asymmetry": 0.85, "Vzz_axis": "at 50° to its shortest bond (to Ni)", "isotope": "115In", "quadrupole_coupling_size_MHz": 176, "highest_NQR_line_MHz": 27.5}}}, "ground_state": {"method": "r²SCAN", "program": "our DFT code", "energy_above_hull_meV_per_atom": 0, "magnetic_order": "antiferromagnetic", "kind_of_order_is_decided_in_this_method": false}, "notes_on_the_results": {"notes": ["In 10²¹ V/m², Vzz comes out as +6.2 (asymmetry 0.37) at Ce. That isn't given as a value, since the f shell may be partly filled, and this calculation can't be relied on for which of its orbitals are filled.", "By Löwdin's projections, In1's p orbital along the axis of Vzz holds 0.58 electrons, and the two across it 0.71 each on average; In2's p orbital along the axis of Vzz holds 0.78 electrons, and the two across it 0.62 each on average; In3's p orbital along the axis of Vzz holds 0.66 electrons, and the two across it 0.78 each on average. These counts move charge from anions to cations, so they compare only between sites with like neighbours, and to about 0.03 electron. In our tests an imbalance of under 0.2 electron followed the gradient poorly.", "At Ni, a coarser mesh of k-points may change the gradient by up to a quarter, or by 0.04 × 10²¹ V/m² where it is small.", "Where the asymmetry is near 1, Vzz's sign and axis say little.", "The remaining notes are on the crystal's structure and ground state.", "The magnetic order is undecided, since the lowest states are too close to rank with confidence."]}, "run_times": {"this_property": ["Our DFT code, r²SCAN single point with electric field gradients, 2 runs (24 atoms, spin-polarised): 2.5 min (160 k-points) and 4.3 min (360 k-points) on 16 vCPUs (AMD EPYC).", "Our DFT code, r²SCAN single point (24 atoms, 200 k-points, spin-polarised): 4.0 min on 16 vCPUs (AMD EPYC).", "Together these used 2.9 vCPU-hours."]}}